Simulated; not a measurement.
{"formula": "SrMnIrAs2", "space_group": "I-4m2", "property": "plasma frequency and Fermi velocity", "method": {"name": "r²SCAN", "program": "The DFT code and BoltzTraP2 26.3.1", "known_error": "In our tests on 28 metals, its plasma frequencies missed the measured ones by 13% in the median and were mostly too high, most of all in the magnets Fe and FeSn, at 1.7 and 2.6 times the measured."}, "notes": ["BoltzTraP2 interpolated the bands from 853 irreducible k-points. The sums over the Fermi surface are at 300 K, without spin–orbit coupling, averaged over magnetic domains. The plasma frequency is Drude's, unscreened. All electrons are taken to have one mean free path λ, which isn't calculated. Correlations that make electrons heavier are left out.", "These are the figures of the magnetic order that is given, and can change much with that order.", "The remaining notes are on the crystal's structure and ground state.", "r²SCAN can give a metal moments that are too large, or that the real one lacks, and can choose the wrong order."], "caution": "The crystal's structure or ground state is in some doubt; see the notes after the results.", "values": {"plasma_frequency_eV": 2.49, "rms_fermi_velocity_1e5_m_per_s": 3.3, "resistivity_times_mean_free_path_1e-16_ohm_m2": 27.9, "lowest_plasma_frequency_eV": 2.08, "highest_plasma_frequency_eV": 2.66, "resistivity_times_mean_free_path_along_best_axis_1e-16_ohm_m2": 24.4, "resistivity_times_mean_free_path_along_worst_axis_1e-16_ohm_m2": 39.5}, "structure": {"cell": {"a": 4.012, "c": 12.526}, "sites": [["Sr", "2a", 0, 0, 0], ["Mn", "2c", 0, 0.5, 0.25], ["Ir", "2d", 0, 0.5, 0.75], ["As", "4e", 0, 0, 0.368]], "relaxed_in": "r²SCAN", "starting_structure": "a calculated one from the Open Quantum Materials Database"}, "ground_state": {"method": "r²SCAN", "program": "dft", "energy_above_hull_meV_per_atom": 98, "magnetic_order": "antiferromagnetic"}, "notes_on_the_results": {"notes": ["The plasma frequency is 2.66 eV in the ab plane and 2.08 along c, with a root mean square of 2.49. On their own k-mesh, these sums have 0.44 states per eV and atom at the Fermi level.", "The resistivity times λ is 24.4 × 10⁻¹⁶ Ω m² in the ab plane and 39.5 along c, with a harmonic mean of 27.9.", "The remaining notes are on the crystal's structure and ground state.", "In its magnetic order, a distortion shifts atoms by up to 0.02 Å, which is averaged out in the structure that is given."]}, "run_times": {"this_property": ["r²SCAN single point with band energies, 6 runs (10 atoms, 480 k-points, spin-polarised): from 26 s (bands at 111 k-points) to 93 s (bands at 320 k-points) on 16 vCPUs, summing to 6.2 min.", "BoltzTraP2, band interpolation and Boltzmann transport, 3 runs (10 atoms, 10 bands): from 3 s (111 irreducible k-points) to 6 s (853 irreducible k-points) on 4 vCPUs (Intel Xeon), summing to 15 s.", "Together these used 1.7 vCPU-hours."]}}